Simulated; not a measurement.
{"material": "amorphous NbYO₄ on 4H-SiC", "family": "amorphous insulators on GaN and silicon carbide", "design": {"channel": "4H-SiC", "host": "Y", "guest": "Nb", "share": 0.5, "nitrogen": 0}, "what": "one periodic stack of amorphous NbYO₄ and 4H-SiC(0001), with two interfaces", "formula": "Nb15Y15C120H24O72Si120", "method": "Quenched from the melt with the learned potential PET-MAD, and partly relaxed in r²SCAN with the channel's inner planes held. The barriers use this stack's line-up, HSE06 edges for the channel, and dielectric-dependent PBE0 edges for the vibrating glass. The channel is two mirrored halves, whose backs are capped with hydrogen and face each other across a gap.", "check_against_measurements": {"summary": "Barriers for holes were compared with 18 photoemission values from three groups, mostly of simple oxides on GaN. A change of insulator within one group's values was 0.63 eV off, against 1.03 eV for predicting no change, but among the metal oxides alone it was hardly better than predicting no change. Barriers for electrons failed the same check (1.6 eV off, no better than no change), and oxynitrides, the interface's own dipole and the other properties are unchecked.", "properties": {"barrier for holes": {"bar": "missed, with an error in a change of 0.63 eV, where 0.5 was allowed and predicting no change gives 1.03", "least_change_taken_as_resolved": "0.65 eV"}}, "failed": {"barrier for electrons": "an error in a change of 1.63 eV, against a bar of 0.50 and 1.60 for predicting no change"}}, "known_limit": "Against 12 measured cases on GaN and SiC, ten of this method's conduction edges were within about 0.8 eV, as often high as low. MgO's was about 3 eV too low, and that of an oxide of Al and Ti 1.5 eV too high. So a change in the barrier for electrons between insulators was no better than predicting none.", "caveats": ["By our own rule, a cell is partly crystallised if its cations' strongest Bragg peak is over half a perfect crystal's. Glassy ones have 0.15 to 0.4 of it, and some lie between.", "The hybrid's gaps of these glasses can miss those of real films by about 2 eV either way. Silica's is 9.9 eV against a measured 8.9 (Afanas'ev and Stesmans, 2000), and MgO's barriers on GaN are 2.3 eV for holes and 0.1 for electrons, against a measured 1.2 and 2.8 (Supardan and colleagues, 2019)."], "quench_ps": 13.8, "partly_crystallised": false, "strongest_bragg_peak_of_the_cations": 0.28, "barriers_ev": {"electrons": -0.613, "holes": 2.931}, "r2scan_gap_at_one_k_point_ev": 1.563, "largest_force_left_ev_angstrom": 0.083, "structure_from_learned_potential": {"lattice_angstrom": [[9.228, 5.328, 0.0], [-9.228, 5.328, 0.0], [0.0, 0.0, 44.503]], "sites_fractional": [["Si", 0.0038, 0.5042, 0.6172], ["Si", 0.1652, 0.8355, 0.6157], ["Si", 0.0009, 0.0048, 0.6171], ["Si", 0.1692, 0.3416, 0.6164], ["Si", 0.3353, 0.6726, 0.6135], ["Si", 0.3329, 0.1724, 0.6156], ["Si", 0.5025, 0.5026, 0.616], ["Si", 0.6679, 0.8392, 0.6155], ["Si", 0.4963, 0.0032, 0.6161], ["Si", 0.665, 0.335, 0.6154], ["Si", 0.8323, 0.6693, 0.6163], ["Si", 0.834, 0.1722, 0.6156], ["C", 0.1667, 0.67, 0.6011], ["C", 0.3311, 0.0038, 0.6021], ["C", 0.1673, 0.1729, 0.6023], ["C", 0.3364, 0.5044, 0.6017], ["C", 0.5016, 0.8394, 0.6013], ["C", 0.4996, 0.3363, 0.601], ["C", 0.6666, 0.6704, 0.602], ["C", 0.8345, 0.0039, 0.6018], ["C", 0.6644, 0.1681, 0.6016], ["C", 0.835, 0.5024, 0.6027], ["C", 0.9992, 0.836, 0.6023], ["C", 0.0026, 0.3386, 0.602], ["Si", 0.166, 0.6669, 0.5591], ["Si", 0.3329, 0.0007, 0.5594], ["Si", 0.1666, 0.1679, 0.5596], ["Si", 0.3338, 0.5002, 0.5592], ["Si", 0.5006, 0.8348, 0.559], ["Si", 0.4997, 0.3337, 0.5591], ["Si", 0.6667, 0.6671, 0.5594], ["Si", 0.8337, 0.0005, 0.5595], ["Si", 0.6659, 0.1666, 0.5594], ["Si", 0.834, 0.5003, 0.5598], ["Si", 0.9997, 0.8337, 0.5597], ["Si", 0.0006, 0.3343, 0.5595], ["C", 0.1667, 0.5, 0.5452], ["C", 0.3333, 0.8333, 0.5452], ["C", 0.1667, 1.0, 0.5452], ["C", 0.3333, 0.3333, 0.5452], ["C", 0.5, 0.6667, 0.5452], ["C", 0.5, 0.1667, 0.5452], ["C", 0.6667, 0.5, 0.5452], ["C", 0.8333, 0.8333, 0.5452], ["C", 0.6667, 1.0, 0.5452], ["C", 0.8333, 0.3333, 0.5452], ["C", 0.0, 0.6667, 0.5452], ["C", 0.0, 0.1667, 0.5452], ["Si", 0.1667, 0.5, 0.5026], ["Si", 0.3333, 0.8333, 0.5026], ["Si", 0.1667, 1.0, 0.5026], ["Si", 0.3333, 0.3333, 0.5026], ["Si", 0.5, 0.6667, 0.5026], ["Si", 0.5, 0.1667, 0.5026], ["Si", 0.6667, 0.5, 0.5026], ["Si", 0.8333, 0.8333, 0.5026], ["Si", 0.6667, 1.0, 0.5026], ["Si", 0.8333, 0.3333, 0.5026], ["Si", 0.0, 0.6667, 0.5026], ["Si", 0.0, 0.1667, 0.5026], ["C", 0.1667, 0.6667, 0.4885], ["C", 0.3333, 0.0, 0.4885], ["C", 0.1667, 0.1667, 0.4885], ["C", 0.3333, 0.5, 0.4885], ["C", 0.5, 0.8333, 0.4885], ["C", 0.5, 0.3333, 0.4885], ["C", 0.6667, 0.6667, 0.4885], ["C", 0.8333, 0.0, 0.4885], ["C", 0.6667, 0.1667, 0.4885], ["C", 0.8333, 0.5, 0.4885], ["C", 0.0, 0.8333, 0.4885], ["C", 0.0, 0.3333, 0.4885], ["Si", 0.1667, 0.6667, 0.446], ["Si", 0.3333, 0.0, 0.446], ["Si", 0.1667, 0.1667, 0.446], ["Si", 0.3333, 0.5, 0.446], ["Si", 0.5, 0.8333, 0.446], ["Si", 0.5, 0.3333, 0.446], ["Si", 0.6667, 0.6667, 0.446], ["Si", 0.8333, 0.0, 0.446], ["Si", 0.6667, 0.1667, 0.446], ["Si", 0.8333, 0.5, 0.446], ["Si", 0.0, 0.8333, 0.446], ["Si", 0.0, 0.3333, 0.446], ["C", 1.0, 0.5, 0.432], ["C", 0.1667, 0.8333, 0.432], ["C", 0.0, 0.0, 0.432], ["C", 0.1667, 0.3333, 0.432], ["C", 0.3333, 0.6667, 0.432], ["C", 0.3333, 0.1667, 0.432], ["C", 0.5, 0.5, 0.432], ["C", 0.6667, 0.8333, 0.432], ["C", 0.5, 1.0, 0.432], ["C", 0.6667, 0.3333, 0.432], ["C", 0.8333, 0.6667, 0.432], ["C", 0.8333, 0.1667, 0.432], ["Si", 1.0, 0.5, 0.3895], ["Si", 0.1667, 0.8333, 0.3895], ["Si", 0.0, 0.0, 0.3895], ["Si", 0.1667, 0.3333, 0.3895], ["Si", 0.3333, 0.6667, 0.3895], ["Si", 0.3333, 0.1667, 0.3895], ["Si", 0.5, 0.5, 0.3895], ["Si", 0.6667, 0.8333, 0.3895], ["Si", 0.5, 1.0, 0.3895], ["Si", 0.6667, 0.3333, 0.3895], ["Si", 0.8333, 0.6667, 0.3895], ["Si", 0.8333, 0.1667, 0.3895], ["C", 0.1667, 0.6667, 0.3753], ["C", 0.3333, 0.0, 0.3753], ["C", 0.1667, 0.1667, 0.3753], ["C", 0.3333, 0.5, 0.3753], ["C", 0.5, 0.8333, 0.3753], ["C", 0.5, 0.3333, 0.3753], ["C", 0.6667, 0.6667, 0.3753], ["C", 0.8333, 0.0, 0.3753], ["C", 0.6667, 0.1667, 0.3753], ["C", 0.8333, 0.5, 0.3753], ["C", 0.0, 0.8333, 0.3753], ["C", 0.0, 0.3333, 0.3753], ["H", 0.1667, 0.6667, 0.3513], ["H", 0.3333, 0.0, 0.3513], ["H", 0.1667, 0.1667, 0.3513], ["H", 0.3333, 0.5, 0.3513], ["H", 0.5, 0.8333, 0.3513], ["H", 0.5, 0.3333, 0.3513], ["H", 0.6667, 0.6667, 0.3513], ["H", 0.8333, 0.0, 0.3513], ["H", 0.6667, 0.1667, 0.3513], ["H", 0.8333, 0.5, 0.3513], ["H", 0.0, 0.8333, 0.3513], ["H", 0.0, 0.3333, 0.3513], ["Si", 0.0051, 0.4994, 0.9977], ["Si", 0.1683, 0.8358, 0.0007], ["Si", 0.9961, 0.9964, 0.0012], ["Si", 0.1659, 0.3305, 0.9994], ["Si", 0.3324, 0.6621, 0.9994], ["Si", 0.3288, 0.1625, 0.9982], ["Si", 0.4972, 0.4971, 0.9995], ["Si", 0.6646, 0.8284, 0.0011], ["Si", 0.4993, 0.0016, 0.9978], ["Si", 0.6687, 0.3361, 0.9983], ["Si", 0.8365, 0.6669, 0.9991], ["Si", 0.8304, 0.1624, 0.0], ["C", 0.1674, 0.6658, 0.0136], ["C", 0.335, 0.0017, 0.0139], ["C", 0.1645, 0.1642, 0.0136], ["C", 0.331, 0.4964, 0.0143], ["C", 0.4982, 0.8323, 0.0128], ["C", 0.498, 0.3297, 0.0127], ["C", 0.6669, 0.6633, 0.014], ["C", 0.8307, 0.9973, 0.0148], ["C", 0.6667, 0.1677, 0.0132], ["C", 0.8373, 0.4999, 0.0128], ["C", 0.9992, 0.8328, 0.0147], ["C", 0.999, 0.3309, 0.0129], ["Si", 0.1666, 0.6663, 0.0561], ["Si", 0.3342, 0.0009, 0.0562], ["Si", 0.1667, 0.1665, 0.0563], ["Si", 0.3328, 0.4993, 0.0564], ["Si", 0.4992, 0.8332, 0.0559], ["Si", 0.4994, 0.3322, 0.0557], ["Si", 0.6669, 0.6659, 0.0564], ["Si", 0.8329, 0.9996, 0.0569], ["Si", 0.6665, 0.1671, 0.0559], ["Si", 0.8343, 0.4999, 0.0557], ["Si", 0.9995, 0.833, 0.0567], ["Si", 0.9998, 0.3334, 0.056], ["C", 0.1667, 0.5, 0.0706], ["C", 0.3333, 0.8333, 0.0706], ["C", 0.1667, 1.0, 0.0706], ["C", 0.3333, 0.3333, 0.0706], ["C", 0.5, 0.6667, 0.0706], ["C", 0.5, 0.1667, 0.0706], ["C", 0.6667, 0.5, 0.0706], ["C", 0.8333, 0.8333, 0.0706], ["C", 0.6667, 1.0, 0.0706], ["C", 0.8333, 0.3333, 0.0706], ["C", 0.0, 0.6667, 0.0706], ["C", 0.0, 0.1667, 0.0706], ["Si", 0.1667, 0.5, 0.1132], ["Si", 0.3333, 0.8333, 0.1132], ["Si", 0.1667, 1.0, 0.1132], ["Si", 0.3333, 0.3333, 0.1132], ["Si", 0.5, 0.6667, 0.1132], ["Si", 0.5, 0.1667, 0.1132], ["Si", 0.6667, 0.5, 0.1132], ["Si", 0.8333, 0.8333, 0.1132], ["Si", 0.6667, 1.0, 0.1132], ["Si", 0.8333, 0.3333, 0.1132], ["Si", 0.0, 0.6667, 0.1132], ["Si", 0.0, 0.1667, 0.1132], ["C", 0.1667, 0.6667, 0.1273], ["C", 0.3333, 0.0, 0.1273], ["C", 0.1667, 0.1667, 0.1273], ["C", 0.3333, 0.5, 0.1273], ["C", 0.5, 0.8333, 0.1273], ["C", 0.5, 0.3333, 0.1273], ["C", 0.6667, 0.6667, 0.1273], ["C", 0.8333, 0.0, 0.1273], ["C", 0.6667, 0.1667, 0.1273], ["C", 0.8333, 0.5, 0.1273], ["C", 0.0, 0.8333, 0.1273], ["C", 0.0, 0.3333, 0.1273], ["Si", 0.1667, 0.6667, 0.1697], ["Si", 0.3333, 0.0, 0.1697], ["Si", 0.1667, 0.1667, 0.1697], ["Si", 0.3333, 0.5, 0.1697], ["Si", 0.5, 0.8333, 0.1697], ["Si", 0.5, 0.3333, 0.1697], ["Si", 0.6667, 0.6667, 0.1697], ["Si", 0.8333, 0.0, 0.1697], ["Si", 0.6667, 0.1667, 0.1697], ["Si", 0.8333, 0.5, 0.1697], ["Si", 0.0, 0.8333, 0.1697], ["Si", 0.0, 0.3333, 0.1697], ["C", 1.0, 0.5, 0.1838], ["C", 0.1667, 0.8333, 0.1838], ["C", 0.0, 0.0, 0.1838], ["C", 0.1667, 0.3333, 0.1838], ["C", 0.3333, 0.6667, 0.1838], ["C", 0.3333, 0.1667, 0.1838], ["C", 0.5, 0.5, 0.1838], ["C", 0.6667, 0.8333, 0.1838], ["C", 0.5, 1.0, 0.1838], ["C", 0.6667, 0.3333, 0.1838], ["C", 0.8333, 0.6667, 0.1838], ["C", 0.8333, 0.1667, 0.1838], ["Si", 1.0, 0.5, 0.2263], ["Si", 0.1667, 0.8333, 0.2263], ["Si", 0.0, 0.0, 0.2263], ["Si", 0.1667, 0.3333, 0.2263], ["Si", 0.3333, 0.6667, 0.2263], ["Si", 0.3333, 0.1667, 0.2263], ["Si", 0.5, 0.5, 0.2263], ["Si", 0.6667, 0.8333, 0.2263], ["Si", 0.5, 1.0, 0.2263], ["Si", 0.6667, 0.3333, 0.2263], ["Si", 0.8333, 0.6667, 0.2263], ["Si", 0.8333, 0.1667, 0.2263], ["C", 0.1667, 0.6667, 0.2405], ["C", 0.3333, 0.0, 0.2405], ["C", 0.1667, 0.1667, 0.2405], ["C", 0.3333, 0.5, 0.2405], ["C", 0.5, 0.8333, 0.2405], ["C", 0.5, 0.3333, 0.2405], ["C", 0.6667, 0.6667, 0.2405], ["C", 0.8333, 0.0, 0.2405], ["C", 0.6667, 0.1667, 0.2405], ["C", 0.8333, 0.5, 0.2405], ["C", 0.0, 0.8333, 0.2405], ["C", 0.0, 0.3333, 0.2405], ["H", 0.1667, 0.6667, 0.2645], ["H", 0.3333, 0.0, 0.2645], ["H", 0.1667, 0.1667, 0.2645], ["H", 0.3333, 0.5, 0.2645], ["H", 0.5, 0.8333, 0.2645], ["H", 0.5, 0.3333, 0.2645], ["H", 0.6667, 0.6667, 0.2645], ["H", 0.8333, 0.0, 0.2645], ["H", 0.6667, 0.1667, 0.2645], ["H", 0.8333, 0.5, 0.2645], ["H", 0.0, 0.8333, 0.2645], ["H", 0.0, 0.3333, 0.2645], ["O", 0.2806, 0.6482, 0.8194], ["O", 0.846, 0.5589, 0.9042], ["Nb", 0.1483, 0.2859, 0.8131], ["Nb", 0.2278, 0.5396, 0.6821], ["O", 0.3586, 0.3209, 0.7079], ["Nb", 0.7088, 0.7433, 0.8678], ["O", 0.163, 0.3319, 0.9618], ["O", 0.6071, 0.529, 0.8767], ["O", 0.2446, 0.3827, 0.8482], ["O", 0.673, 0.8312, 0.9641], ["O", 0.9273, 0.8535, 0.7717], ["O", 0.0234, 0.5714, 0.7741], ["O", 0.0928, 0.0764, 0.7352], ["O", 0.6439, 0.3305, 0.6517], ["Y", 0.658, 0.685, 0.686], ["O", 0.0292, 0.5037, 0.9603], ["O", 0.8288, 0.1781, 0.6514], ["O", 0.4816, 0.9254, 0.7086], ["O", 0.8746, 0.4323, 0.72], ["O", 0.5497, 0.2159, 0.7069], ["Y", 0.2064, 0.0063, 0.7678], ["Nb", 0.1417, 0.066, 0.9315], ["O", 0.1171, 0.9132, 0.9112], ["Nb", 0.8885, 0.9331, 0.7349], ["Nb", 0.2001, 0.4885, 0.9339], ["O", 0.965, 0.0709, 0.9124], ["O", 0.3178, 0.8723, 0.7629], ["O", 0.8504, 0.7126, 0.8482], ["Nb", 0.3991, 0.3563, 0.8834], ["O", 0.6825, 0.8539, 0.7208], ["Y", 0.6574, 0.5478, 0.9321], ["O", 0.2984, 0.1478, 0.961], ["O", 0.8858, 0.7871, 0.7095], ["O", 0.4251, 0.2842, 0.8432], ["O", 0.8253, 0.6671, 0.653], ["Y", 0.6899, 0.0221, 0.6821], ["Y", 0.5608, 0.93, 0.7545], ["O", 0.3327, 0.6726, 0.6502], ["O", 0.4955, 0.499, 0.9636], ["O", 0.5073, 0.3068, 0.9087], ["Y", 0.2187, 0.5636, 0.8675], ["O", 0.1279, 0.1085, 0.8038], ["Nb", 0.8112, 0.4754, 0.8663], ["Nb", 0.6884, 0.3532, 0.7352], ["O", 0.1864, 0.6864, 0.6999], ["O", 0.9031, 0.1071, 0.7081], ["Y", 0.1301, 0.1701, 0.6875], ["O", 0.7895, 0.9417, 0.8554], ["Nb", 0.2013, 0.7107, 0.788], ["O", 0.4122, 0.4486, 0.7948], ["O", 0.2057, 0.6499, 0.9103], ["O", 0.2303, 0.1974, 0.8983], ["Y", 0.8525, 0.963, 0.8079], ["Y", 0.3356, 0.4629, 0.7442], ["Nb", 0.5156, 0.351, 0.806], ["O", 0.6801, 0.7026, 0.8043], ["Y", 0.9501, 0.6288, 0.6868], ["O", 0.6724, 0.4587, 0.7683], ["Nb", 0.3172, 0.8916, 0.6863], ["O", 0.7056, 0.0437, 0.9096], ["O", 0.8455, 0.6676, 0.9623], ["O", 0.4027, 0.5966, 0.7016], ["O", 0.3388, 0.1887, 0.6532], ["O", 0.1813, 0.3645, 0.654], ["O", 0.7088, 0.4366, 0.8249], ["O", 0.5047, 0.0177, 0.9616], ["O", 0.4815, 0.9945, 0.6533], ["O", 0.9924, 0.5341, 0.8514], ["Nb", 0.5014, 0.6955, 0.8086], ["O", 0.6742, 0.3487, 0.9612], ["O", 0.8204, 0.1406, 0.9627], ["O", 0.7366, 0.7828, 0.9089], ["O", 0.3504, 0.4902, 0.9048], ["O", 0.6602, 0.489, 0.7042], ["O", 0.1651, 0.848, 0.965], ["O", 0.7516, 0.2862, 0.8783], ["O", 0.5054, 0.6879, 0.8522], ["O", 0.0222, 0.5163, 0.6542], ["O", 0.8283, 0.0414, 0.7651], ["O", 0.4132, 0.6783, 0.7674], ["Y", 0.8928, 0.1796, 0.8778], ["Y", 0.9421, 0.2714, 0.7436], ["O", 0.983, 0.9963, 0.9635], ["O", 0.1694, 0.8332, 0.6527], ["O", 0.665, 0.8427, 0.6527], ["Y", 0.8687, 0.6455, 0.7991], ["Nb", 0.499, 0.3246, 0.6803], ["Nb", 0.7947, 0.9807, 0.937], ["O", 0.0121, 0.0169, 0.653], ["O", 0.4275, 0.1918, 0.7814], ["O", 0.3215, 0.6354, 0.9628], ["O", 0.1382, 0.3618, 0.7749], ["Y", 0.0429, 0.6934, 0.9325], ["O", 0.25, 0.9845, 0.7078], ["O", 0.0659, 0.3747, 0.9004], ["O", 0.51, 0.4957, 0.6533], ["Y", 0.6093, 0.1799, 0.9288], ["O", 0.1217, 0.8151, 0.8041], ["O", 0.138, 0.3909, 0.7134], ["O", 0.7002, 0.1948, 0.7511], ["O", 0.5926, 0.8941, 0.8033], ["O", 0.9586, 0.2062, 0.8265]]}, "structure_after_r2scan": {"lattice_angstrom": [[9.228, 5.328, 0.0], [-9.228, 5.328, 0.0], [0.0, 0.0, 44.503]], "sites_fractional": [["Si", 0.0041, 0.5021, 0.6171], ["Si", 0.1651, 0.8335, 0.616], ["Si", 0.0005, 0.0031, 0.6172], ["Si", 0.1686, 0.3393, 0.6161], ["Si", 0.3355, 0.671, 0.6137], ["Si", 0.3327, 0.1704, 0.6155], ["Si", 0.5022, 0.5005, 0.6161], ["Si", 0.668, 0.8377, 0.6156], ["Si", 0.4965, 0.0013, 0.6161], ["Si", 0.6652, 0.3334, 0.6155], ["Si", 0.8325, 0.668, 0.6164], ["Si", 0.8338, 0.1704, 0.6159], ["C", 0.1671, 0.6687, 0.6014], ["C", 0.3311, 0.0021, 0.6023], ["C", 0.1671, 0.171, 0.6024], ["C", 0.3362, 0.5028, 0.602], ["C", 0.5015, 0.8376, 0.6015], ["C", 0.4996, 0.3347, 0.6012], ["C", 0.6666, 0.6689, 0.6023], ["C", 0.8345, 0.0027, 0.602], ["C", 0.6646, 0.1669, 0.6019], ["C", 0.8351, 0.5011, 0.603], ["C", 0.9994, 0.8348, 0.6025], ["C", 0.0019, 0.3364, 0.6021], ["Si", 0.1661, 0.6667, 0.5591], ["Si", 0.3329, 0.0004, 0.5594], ["Si", 0.1665, 0.1675, 0.5596], ["Si", 0.3339, 0.5, 0.5592], ["Si", 0.5006, 0.8345, 0.5591], ["Si", 0.4997, 0.3335, 0.5591], ["Si", 0.6666, 0.667, 0.5595], ["Si", 0.8336, 0.0003, 0.5596], ["Si", 0.6659, 0.1663, 0.5594], ["Si", 0.834, 0.5, 0.5598], ["Si", 0.9997, 0.8335, 0.5597], ["Si", 0.0004, 0.3339, 0.5595], ["C", 0.1667, 0.5, 0.5452], ["C", 0.3333, 0.8333, 0.5452], ["C", 0.1667, 1.0, 0.5452], ["C", 0.3333, 0.3333, 0.5452], ["C", 0.5, 0.6667, 0.5452], ["C", 0.5, 0.1667, 0.5452], ["C", 0.6667, 0.5, 0.5452], ["C", 0.8333, 0.8333, 0.5452], ["C", 0.6667, 1.0, 0.5452], ["C", 0.8333, 0.3333, 0.5452], ["C", 0.0, 0.6667, 0.5452], ["C", 0.0, 0.1667, 0.5452], ["Si", 0.1667, 0.5, 0.5026], ["Si", 0.3333, 0.8333, 0.5026], ["Si", 0.1667, 1.0, 0.5026], ["Si", 0.3333, 0.3333, 0.5026], ["Si", 0.5, 0.6667, 0.5026], ["Si", 0.5, 0.1667, 0.5026], ["Si", 0.6667, 0.5, 0.5026], ["Si", 0.8333, 0.8333, 0.5026], ["Si", 0.6667, 1.0, 0.5026], ["Si", 0.8333, 0.3333, 0.5026], ["Si", 0.0, 0.6667, 0.5026], ["Si", 0.0, 0.1667, 0.5026], ["C", 0.1667, 0.6667, 0.4885], ["C", 0.3333, 0.0, 0.4885], ["C", 0.1667, 0.1667, 0.4885], ["C", 0.3333, 0.5, 0.4885], ["C", 0.5, 0.8333, 0.4885], ["C", 0.5, 0.3333, 0.4885], ["C", 0.6667, 0.6667, 0.4885], ["C", 0.8333, 0.0, 0.4885], ["C", 0.6667, 0.1667, 0.4885], ["C", 0.8333, 0.5, 0.4885], ["C", 0.0, 0.8333, 0.4885], ["C", 0.0, 0.3333, 0.4885], ["Si", 0.1667, 0.6667, 0.446], ["Si", 0.3333, 0.0, 0.446], ["Si", 0.1667, 0.1667, 0.446], ["Si", 0.3333, 0.5, 0.446], ["Si", 0.5, 0.8333, 0.446], ["Si", 0.5, 0.3333, 0.446], ["Si", 0.6667, 0.6667, 0.446], ["Si", 0.8333, 0.0, 0.446], ["Si", 0.6667, 0.1667, 0.446], ["Si", 0.8333, 0.5, 0.446], ["Si", 0.0, 0.8333, 0.446], ["Si", 0.0, 0.3333, 0.446], ["C", 1.0, 0.5, 0.432], ["C", 0.1667, 0.8333, 0.432], ["C", 0.0, 0.0, 0.432], ["C", 0.1667, 0.3333, 0.432], ["C", 0.3333, 0.6667, 0.432], ["C", 0.3333, 0.1667, 0.432], ["C", 0.5, 0.5, 0.432], ["C", 0.6667, 0.8333, 0.432], ["C", 0.5, 1.0, 0.432], ["C", 0.6667, 0.3333, 0.432], ["C", 0.8333, 0.6667, 0.432], ["C", 0.8333, 0.1667, 0.432], ["Si", 1.0, 0.5, 0.3895], ["Si", 0.1667, 0.8333, 0.3895], ["Si", 0.0, 0.0, 0.3895], ["Si", 0.1667, 0.3333, 0.3895], ["Si", 0.3333, 0.6667, 0.3895], ["Si", 0.3333, 0.1667, 0.3895], ["Si", 0.5, 0.5, 0.3895], ["Si", 0.6667, 0.8333, 0.3895], ["Si", 0.5, 1.0, 0.3895], ["Si", 0.6667, 0.3333, 0.3895], ["Si", 0.8333, 0.6667, 0.3895], ["Si", 0.8333, 0.1667, 0.3895], ["C", 0.1667, 0.6667, 0.3753], ["C", 0.3333, 0.0, 0.3753], ["C", 0.1667, 0.1667, 0.3753], ["C", 0.3333, 0.5, 0.3753], ["C", 0.5, 0.8333, 0.3753], ["C", 0.5, 0.3333, 0.3753], ["C", 0.6667, 0.6667, 0.3753], ["C", 0.8333, 0.0, 0.3753], ["C", 0.6667, 0.1667, 0.3753], ["C", 0.8333, 0.5, 0.3753], ["C", 0.0, 0.8333, 0.3753], ["C", 0.0, 0.3333, 0.3753], ["H", 0.1667, 0.6667, 0.3513], ["H", 0.3333, 0.0, 0.3513], ["H", 0.1667, 0.1667, 0.3513], ["H", 0.3333, 0.5, 0.3513], ["H", 0.5, 0.8333, 0.3513], ["H", 0.5, 0.3333, 0.3513], ["H", 0.6667, 0.6667, 0.3513], ["H", 0.8333, 0.0, 0.3513], ["H", 0.6667, 0.1667, 0.3513], ["H", 0.8333, 0.5, 0.3513], ["H", 0.0, 0.8333, 0.3513], ["H", 0.0, 0.3333, 0.3513], ["Si", 0.0046, 0.4977, 0.9983], ["Si", 0.1677, 0.8344, 0.0008], ["Si", 0.9961, 0.9952, 0.0016], ["Si", 0.166, 0.3297, 0.0003], ["Si", 0.3321, 0.6613, 0.9999], ["Si", 0.3283, 0.161, 0.9988], ["Si", 0.4976, 0.4967, 0.9999], ["Si", 0.6647, 0.8275, 0.0015], ["Si", 0.4986, 0.0002, 0.9983], ["Si", 0.668, 0.3342, 0.9987], ["Si", 0.8363, 0.6652, 0.9995], ["Si", 0.83, 0.1607, 0.0002], ["C", 0.1672, 0.6651, 0.0137], ["C", 0.3343, 0.0, 0.0141], ["C", 0.1644, 0.1633, 0.0139], ["C", 0.3316, 0.496, 0.0146], ["C", 0.4982, 0.8313, 0.0129], ["C", 0.4977, 0.3287, 0.0128], ["C", 0.6672, 0.6626, 0.0141], ["C", 0.8308, 0.9964, 0.0149], ["C", 0.6665, 0.1663, 0.0133], ["C", 0.8366, 0.4983, 0.013], ["C", 0.9991, 0.8316, 0.0148], ["C", 0.9983, 0.3291, 0.0131], ["Si", 0.1666, 0.6661, 0.0562], ["Si", 0.334, 0.0006, 0.0563], ["Si", 0.1666, 0.1662, 0.0565], ["Si", 0.3329, 0.4992, 0.0566], ["Si", 0.4991, 0.8329, 0.0561], ["Si", 0.4993, 0.3318, 0.0558], ["Si", 0.6669, 0.6658, 0.0565], ["Si", 0.8328, 0.9994, 0.057], ["Si", 0.6665, 0.1668, 0.056], ["Si", 0.8343, 0.4996, 0.0559], ["Si", 0.9994, 0.8328, 0.0568], ["Si", 0.9994, 0.3328, 0.0562], ["C", 0.1667, 0.5, 0.0706], ["C", 0.3333, 0.8333, 0.0706], ["C", 0.1667, 1.0, 0.0706], ["C", 0.3333, 0.3333, 0.0706], ["C", 0.5, 0.6667, 0.0706], ["C", 0.5, 0.1667, 0.0706], ["C", 0.6667, 0.5, 0.0706], ["C", 0.8333, 0.8333, 0.0706], ["C", 0.6667, 1.0, 0.0706], ["C", 0.8333, 0.3333, 0.0706], ["C", 0.0, 0.6667, 0.0706], ["C", 0.0, 0.1667, 0.0706], ["Si", 0.1667, 0.5, 0.1132], ["Si", 0.3333, 0.8333, 0.1132], ["Si", 0.1667, 1.0, 0.1132], ["Si", 0.3333, 0.3333, 0.1132], ["Si", 0.5, 0.6667, 0.1132], ["Si", 0.5, 0.1667, 0.1132], ["Si", 0.6667, 0.5, 0.1132], ["Si", 0.8333, 0.8333, 0.1132], ["Si", 0.6667, 1.0, 0.1132], ["Si", 0.8333, 0.3333, 0.1132], ["Si", 0.0, 0.6667, 0.1132], ["Si", 0.0, 0.1667, 0.1132], ["C", 0.1667, 0.6667, 0.1273], ["C", 0.3333, 0.0, 0.1273], ["C", 0.1667, 0.1667, 0.1273], ["C", 0.3333, 0.5, 0.1273], ["C", 0.5, 0.8333, 0.1273], ["C", 0.5, 0.3333, 0.1273], ["C", 0.6667, 0.6667, 0.1273], ["C", 0.8333, 0.0, 0.1273], ["C", 0.6667, 0.1667, 0.1273], ["C", 0.8333, 0.5, 0.1273], ["C", 0.0, 0.8333, 0.1273], ["C", 0.0, 0.3333, 0.1273], ["Si", 0.1667, 0.6667, 0.1697], ["Si", 0.3333, 0.0, 0.1697], ["Si", 0.1667, 0.1667, 0.1697], ["Si", 0.3333, 0.5, 0.1697], ["Si", 0.5, 0.8333, 0.1697], ["Si", 0.5, 0.3333, 0.1697], ["Si", 0.6667, 0.6667, 0.1697], ["Si", 0.8333, 0.0, 0.1697], ["Si", 0.6667, 0.1667, 0.1697], ["Si", 0.8333, 0.5, 0.1697], ["Si", 0.0, 0.8333, 0.1697], ["Si", 0.0, 0.3333, 0.1697], ["C", 1.0, 0.5, 0.1838], ["C", 0.1667, 0.8333, 0.1838], ["C", 0.0, 0.0, 0.1838], ["C", 0.1667, 0.3333, 0.1838], ["C", 0.3333, 0.6667, 0.1838], ["C", 0.3333, 0.1667, 0.1838], ["C", 0.5, 0.5, 0.1838], ["C", 0.6667, 0.8333, 0.1838], ["C", 0.5, 1.0, 0.1838], ["C", 0.6667, 0.3333, 0.1838], ["C", 0.8333, 0.6667, 0.1838], ["C", 0.8333, 0.1667, 0.1838], ["Si", 1.0, 0.5, 0.2263], ["Si", 0.1667, 0.8333, 0.2263], ["Si", 0.0, 0.0, 0.2263], ["Si", 0.1667, 0.3333, 0.2263], ["Si", 0.3333, 0.6667, 0.2263], ["Si", 0.3333, 0.1667, 0.2263], ["Si", 0.5, 0.5, 0.2263], ["Si", 0.6667, 0.8333, 0.2263], ["Si", 0.5, 1.0, 0.2263], ["Si", 0.6667, 0.3333, 0.2263], ["Si", 0.8333, 0.6667, 0.2263], ["Si", 0.8333, 0.1667, 0.2263], ["C", 0.1667, 0.6667, 0.2405], ["C", 0.3333, 0.0, 0.2405], ["C", 0.1667, 0.1667, 0.2405], ["C", 0.3333, 0.5, 0.2405], ["C", 0.5, 0.8333, 0.2405], ["C", 0.5, 0.3333, 0.2405], ["C", 0.6667, 0.6667, 0.2405], ["C", 0.8333, 0.0, 0.2405], ["C", 0.6667, 0.1667, 0.2405], ["C", 0.8333, 0.5, 0.2405], ["C", 0.0, 0.8333, 0.2405], ["C", 0.0, 0.3333, 0.2405], ["H", 0.1667, 0.6667, 0.2645], ["H", 0.3333, 0.0, 0.2645], ["H", 0.1667, 0.1667, 0.2645], ["H", 0.3333, 0.5, 0.2645], ["H", 0.5, 0.8333, 0.2645], ["H", 0.5, 0.3333, 0.2645], ["H", 0.6667, 0.6667, 0.2645], ["H", 0.8333, 0.0, 0.2645], ["H", 0.6667, 0.1667, 0.2645], ["H", 0.8333, 0.5, 0.2645], ["H", 0.0, 0.8333, 0.2645], ["H", 0.0, 0.3333, 0.2645], ["O", 0.2899, 0.6501, 0.8208], ["O", 0.8466, 0.5473, 0.9046], ["Nb", 0.1466, 0.2745, 0.8136], ["Nb", 0.2265, 0.5333, 0.6817], ["O", 0.3574, 0.3135, 0.708], ["Nb", 0.7161, 0.7352, 0.8683], ["O", 0.1641, 0.331, 0.9627], ["O", 0.6039, 0.5235, 0.8783], ["O", 0.2422, 0.3736, 0.8486], ["O", 0.6742, 0.8305, 0.9644], ["O", 0.9273, 0.8454, 0.7721], ["O", 0.0334, 0.562, 0.7746], ["O", 0.0949, 0.0715, 0.7358], ["O", 0.6453, 0.3283, 0.652], ["Y", 0.6606, 0.6817, 0.6855], ["O", 0.0289, 0.5005, 0.961], ["O", 0.8295, 0.1756, 0.6518], ["O", 0.4811, 0.9147, 0.7087], ["O", 0.8782, 0.432, 0.7198], ["O", 0.5496, 0.2113, 0.7064], ["Y", 0.2065, 0.9977, 0.7684], ["Nb", 0.1421, 0.0575, 0.9319], ["O", 0.1129, 0.9042, 0.9109], ["Nb", 0.8909, 0.928, 0.7351], ["Nb", 0.2, 0.4849, 0.935], ["O", 0.968, 0.0664, 0.9127], ["O", 0.3275, 0.8742, 0.7643], ["O", 0.8553, 0.6949, 0.8503], ["Nb", 0.4009, 0.351, 0.8839], ["O", 0.6844, 0.847, 0.7216], ["Y", 0.6582, 0.5376, 0.9329], ["O", 0.2966, 0.1435, 0.9615], ["O", 0.8894, 0.7831, 0.7099], ["O", 0.4297, 0.2854, 0.8429], ["O", 0.825, 0.6635, 0.6532], ["Y", 0.6909, 0.0195, 0.682], ["Y", 0.5647, 0.9263, 0.7546], ["O", 0.3346, 0.6707, 0.6507], ["O", 0.4974, 0.499, 0.9639], ["O", 0.5079, 0.2996, 0.9092], ["Y", 0.2257, 0.5603, 0.8685], ["O", 0.1276, 0.097, 0.8051], ["Nb", 0.8193, 0.469, 0.8663], ["Nb", 0.6913, 0.3502, 0.7343], ["O", 0.1874, 0.6802, 0.7002], ["O", 0.9037, 0.1006, 0.7086], ["Y", 0.1292, 0.1668, 0.6872], ["O", 0.7982, 0.9328, 0.8558], ["Nb", 0.2116, 0.7043, 0.7878], ["O", 0.4239, 0.452, 0.7945], ["O", 0.206, 0.6454, 0.9108], ["O", 0.2337, 0.1902, 0.899], ["Y", 0.853, 0.9549, 0.808], ["Y", 0.3359, 0.4574, 0.7438], ["Nb", 0.5221, 0.3485, 0.8058], ["O", 0.6872, 0.6949, 0.8071], ["Y", 0.9556, 0.6292, 0.686], ["O", 0.6808, 0.4506, 0.7691], ["Nb", 0.3193, 0.8851, 0.6861], ["O", 0.7067, 0.0368, 0.9095], ["O", 0.8457, 0.6637, 0.9626], ["O", 0.401, 0.5907, 0.7017], ["O", 0.3376, 0.1847, 0.6534], ["O", 0.181, 0.3605, 0.654], ["O", 0.7137, 0.4286, 0.8255], ["O", 0.5035, 0.0153, 0.9621], ["O", 0.4827, 0.9921, 0.6535], ["O", 0.9996, 0.5223, 0.852], ["Nb", 0.5044, 0.6854, 0.8091], ["O", 0.6737, 0.3451, 0.9616], ["O", 0.819, 0.1374, 0.9626], ["O", 0.7419, 0.7773, 0.9092], ["O", 0.3498, 0.4836, 0.9051], ["O", 0.6561, 0.4842, 0.7053], ["O", 0.1642, 0.845, 0.965], ["O", 0.755, 0.279, 0.8786], ["O", 0.5108, 0.6838, 0.8523], ["O", 0.0238, 0.5123, 0.6542], ["O", 0.8317, 0.0372, 0.7655], ["O", 0.4055, 0.6714, 0.7685], ["Y", 0.8975, 0.1755, 0.8782], ["Y", 0.943, 0.2656, 0.7438], ["O", 0.9828, 0.994, 0.9638], ["O", 0.1675, 0.8283, 0.6532], ["O", 0.6652, 0.8404, 0.6529], ["Y", 0.8766, 0.6381, 0.7996], ["Nb", 0.4984, 0.32, 0.6798], ["Nb", 0.7967, 0.977, 0.9373], ["O", 0.0101, 0.0134, 0.6533], ["O", 0.4275, 0.1866, 0.7824], ["O", 0.3211, 0.6348, 0.9631], ["O", 0.1411, 0.3502, 0.7752], ["Y", 0.0425, 0.6875, 0.933], ["O", 0.2516, 0.9738, 0.7088], ["O", 0.0661, 0.3695, 0.9017], ["O", 0.5099, 0.4924, 0.6536], ["Y", 0.613, 0.1745, 0.9296], ["O", 0.1253, 0.804, 0.8041], ["O", 0.1375, 0.3854, 0.7135], ["O", 0.7009, 0.1878, 0.7496], ["O", 0.6005, 0.884, 0.803], ["O", 0.9582, 0.198, 0.8268]]}, "definitions": "The barrier for holes is the channel's valence edge less the insulator's, and that for electrons is the insulator's conduction edge less the channel's. By our own rule, the glass's valence edge passes over one filled level for every 20 anions, which in oxides usually puts it 0.2 to 0.7 eV under the highest, and with nitrogen can put it further. Its conduction edge passes over up to as many empty levels that are spread over fewer than ten atoms.", "run_times": ["r²SCAN and HSE06 on the channel's crystal (8 atoms): 8 s on 16 vCPUs (Intel Xeon).", "melt, quench and vibrations of the glass with PET-MAD, 6 runs (96 atoms): 883 to 2,058 s each on 4 vCPUs (AMD EPYC, Intel Xeon).", "r²SCAN relaxation of the glass in the DFT code, 6 runs (96 atoms): 120 to 1,867 s each on 16 vCPUs (AMD EPYC, Intel Xeon).", "levels of the glass in the DFT code, once with HSE06 and twice with dielectric-dependent PBE0, 6 runs (96 atoms): 196 to 707 s each on 16 vCPUs (AMD EPYC, Intel Xeon).", "melt and quench of the insulator on the channel with PET-MAD, 10 runs (270 atoms): 675 to 1,665 s each on 16 vCPUs (AMD EPYC, Intel Xeon).", "r²SCAN relaxation of the stack in the DFT code, 10 runs (366 atoms): 184 to 508 s each on 16 vCPUs (AMD EPYC, Intel Xeon)."]}